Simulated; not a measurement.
{"step": "CHCHCCH* → CHCHC* + CH*", "face": "θ-CuAl₂(001)", "about": "Part of a network of reactions for the thermal atomic layer deposition of CuAl2 on itself. The slab was cut from the crystal at rev-vdW-DF2's lattice (a = 6.044, c = 4.870 Å), and is 7.1 Å thick, with its lowest 55% of atoms held and Al outermost. In rev-vdW-DF2 it had the lowest surface energy of 29 endings of 9 low-index faces that aren't polar, each in its smallest cell, at chemical potentials midway between those of the film's equilibria with its two neighbouring solids. In rev-vdW-DF2's tests of this slab with Cl, CO and an adatom, a finer k-mesh than the energies' moved an energy of adsorption by up to 0.07 eV (5.8%), a wider cell (where the site was the same) by 0.02 eV (1.8%), and more held layers by 0.10 eV (8.0%), where the percentages are of those energies' mean size. The film is taken to be this form of the crystal, though it may grow in another, or be amorphous.", "method": "Plane-wave PAW DFT in our DFT code. rev-vdW-DF2 made the structures and vibrations, from starts that learned potentials proposed, and r²SCAN+rVV10, optB88-vdW and RPBE are single points on those structures. optB88-vdW is close kin to rev-vdW-DF2, so their agreement shows little, and RPBE has no dispersion, so it binds large fragments too weakly. A star marks what is adsorbed. Each fragment is alone in its cell on a clean face, where a film that grows is crowded and rough. Energies are electronic, with no zero-point energy unless they say so. The slab is Al64Cu24, with its lowest 48 atoms held, in a cell of 1.46 nm² by 22.5 Å, with a dipole correction. Its k-mesh is 3×3 for structures and 3×3 for energies, which are extrapolated from a Gaussian smearing of 0.2 eV. Each energy had a search for lower electronic states. rev-vdW-DF2's also tested for a magnet, and the other methods have spin only where it found one. Wavenumbers are with the slab held still, so by the reduced mass the stretch of a bond to one of its atoms is too low, by up to about half where that atom is much the lighter. Reactants and products are each at their lowest found, and apart, from runs that aren't among those timed here. Atoms count as bonded within 1.22 times the sum of their covalent radii plus 0.1 Å, and hollows of different stacking aren't told apart.", "search": "The learned potential PET-MAD began 18 scans and 40 guesses with the bonds half made, and refined the lowest, which it also tried at 24 other places. Another learned potential climbed from 32 copies of the lowest tops. DFT tried 3 of the lowest paths, and a lower one may exist. Moves between sites and conformers are taken to be faster than the step. One calculator jumped between all these structures, which is the likely cause of any warning on its trajectory's energy.", "known_errors": ["Against 15 barriers of small molecules on Ru, Rh, Ir and NiAl, derived from measurements (three are those of functionals that match molecular beams, one of them RPBE), the mean absolute error was 0.41 eV (46% of the mean size) in rev-vdW-DF2, 0.50 (55%) in r²SCAN+rVV10, 0.35 (39%) in optB88-vdW and 0.16 (18%) in RPBE. On average rev-vdW-DF2 put the 7 from the gas 0.56 eV (77%) too low, the 5 splittings on the surface 0.29 eV (31%) too low and the 3 recombinations 0.28 eV (22%) too high. In rev-vdW-DF2, 29 differences between them of over 0.2 eV (0.87 on average) were 58% off, and 86% had the right sign. So rev-vdW-DF2 missed our pass mark (0.2 eV and 25%, with differences under 50% off and 85% right in sign). RPBE met it. Trends between faces are barely tested. No measured case had a halogen, a precursor or a large ligand, or was on Mo or a silicide.", "A random 162 steps were searched again on PET-MAD alone, about three times as hard and from another seed. In rev-vdW-DF2 its top was over 0.1 eV lower (about 14% of a typical barrier) in 24, and that much higher in 11. Only 10 of the lower ones were converged saddles that lead to the products, and those were at most 0.5 eV lower.", "As a test of the program alone, VASP made r²SCAN+rVV10 single points on the same structures for 1099 steps of smaller fragments without spin. Its barriers differed from our DFT code's by a mean 0.004 eV (0.6% of their mean size), and by at most 0.03."], "outcome": "The top is a saddle that was converged on DFT's forces, with a negative curvature along its mode. DFT relaxations from its two sides gave the structures before and after it. Those could stop at 0.05 eV/Å, so either may be a shelf and no true minimum.", "top_above_the_reactants_eV": {"rev-vdW-DF2": 1.17, "r²SCAN+rVV10": 1.01, "optB88-vdW": 1.2, "RPBE": 1.38, "range": "0.37 eV, 31% of their mean size (0.19 eV without RPBE)"}, "reaction_energy_eV": {"rev-vdW-DF2": -0.38, "r²SCAN+rVV10": -0.36, "optB88-vdW": -0.5, "RPBE": -0.44, "range": "0.14 eV, 33% of their mean size (0.14 eV without RPBE)", "signs": "agree"}, "rates": {"about": "By transition-state theory, at kT/h over the highest in free energy of the top and the two sides, with no tunnelling, diffusion or count of equivalent paths. Where two fragments meet, a constant is per site, and is to be multiplied by both coverages. The adsorbate's atoms vibrate harmonically on a rigid slab, with imaginary modes and those under 50 cm⁻¹ raised to that, which understates the entropy of what is loosely bound.", "°C": [200, 300, 400], "forward": {"rev-vdW-DF2_zero_point_change_to_the_top_eV": -0.08, "rev-vdW-DF2_prefactor_over_the_top_at_300_°C_per_s": "2.5e+12", "log10_rate_constant_per_s": {"rev-vdW-DF2": [0.7, 2.8, 4.3], "r²SCAN+rVV10": [2.4, 4.2, 5.4], "optB88-vdW": [0.4, 2.5, 4.0], "RPBE": [-1.5, 1.0, 2.7], "range": [3.9, 3.2, 2.7], "range_without_RPBE": [2.0, 1.7, 1.4]}}, "backward": {"rev-vdW-DF2_zero_point_change_to_the_top_eV": -0.03, "rev-vdW-DF2_prefactor_over_the_top_at_300_°C_per_s": "4.1e+12", "log10_rate_constant_per_s": {"rev-vdW-DF2": [-3.6, -0.8, 1.2], "r²SCAN+rVV10": [-1.8, 0.7, 2.5], "optB88-vdW": [-5.3, -2.1, 0.1], "RPBE": [-6.5, -3.2, -0.8], "range": [4.7, 3.9, 3.3], "range_without_RPBE": [3.5, 2.8, 2.4]}}}, "in_rev-vdW-DF2": {"apart": {"CHCHCCH*": "C to 2 Al (×2); C to 1 Al", "CH*": "C to 3 Al", "CHCHC*": "C to 3 Al; C to 1 Al"}, "along_the_path": {"before": {"eV_against_the_top_on_the_structures_mesh": -0.75, "parting_C1–C3_Å": 1.5, "bonded": "C to 3 Al; C to 1 Al and 1 Cu; C to 2 Al"}, "top": {"eV_against_the_top_on_the_structures_mesh": 0.0, "parting_C1–C3_Å": 2.12, "bonded": "C to 3 Al; C to 2 Al and 1 Cu; C to 2 Al"}, "after": {"eV_against_the_top_on_the_structures_mesh": -0.93, "parting_C1–C3_Å": 3.2, "bonded": "C to 3 Al; C to 3 Al and 1 Cu; C to 1 Al; C to 2 Al"}}, "at_the_top": {"bonds_to_the_slab_Å": {"C1–Al(s)": [1.97, 2.03, 2.07], "C3–Cu(s)": [2.02], "C3–Al(s)": [2.08, 2.09], "C6–Al(s)": [1.98, 2.11]}, "own_bonds_Å": {"C1–H2": 1.1, "C3–C4": 1.4, "C4–H5": 1.1, "C4–C6": 1.45, "C6–H7": 1.1}, "bader_charge_e": -3.91, "bader_charges_e": {"C1": -1.73, "H2": 0.04, "C3": -1.02, "C4": -0.05, "H5": 0.04, "C6": -1.19, "H7": 0.02}, "work_function_eV": {"clean": 4.06, "with_it": 3.89}, "d_band_centre_of_the_bonded_atoms_when_clean_eV": -3.8, "largest_move_of_a_slab_atom_Å": 0.71, "wavenumbers_cm-1": "246i 230 253 336 380 385 395 449 530 632 681 754 851 857 1010 1153 1195 1342 2962 2984 3023", "structure_Å": "C1 0.00 0.00 1.31; H2 -0.04 -0.32 2.36; C3 1.93 -0.76 0.87; C4 2.09 -1.84 1.74; H5 1.56 -1.82 2.71; C6 2.88 -3.02 1.44; H7 3.09 -3.65 2.31; Al(s) 0.22 -1.48 -0.07; Al(s) 1.45 1.25 0.51; Al(s) -1.48 0.81 0.30; Cu(s) 2.78 -0.64 -0.95; Al(s) 2.03 -4.27 -0.04; Al(s) 4.30 -2.38 0.22"}}, "run_times": ["a search for a fragment's poses with the learned potential PET-MAD (95 atoms): 475 s on 16 vCPUs (AMD EPYC).", "a search for a step's saddles with the learned potential PET-MAD (95 atoms): 1,352 s on 16 vCPUs (Intel Xeon).", "rev-vdW-DF2 search for a saddle and its ends in our DFT code, with the learned potential PET-MAD choosing the steps (95 atoms): 970 s on 16 vCPUs (AMD EPYC).", "rev-vdW-DF2 relaxation of a slab in our DFT code (88 atoms): 45 s on 16 vCPUs (AMD EPYC).", "rev-vdW-DF2 single point on a slab in our DFT code, with a search for lower electronic states, 3 runs (88 to 95 atoms): 23 to 221 s each on 16 vCPUs (AMD EPYC).", "r²SCAN+rVV10 single point on a slab in our DFT code, with a search for lower electronic states, 2 runs (88 to 95 atoms): 96 to 115 s each on 16 vCPUs (AMD EPYC).", "optB88-vdW single point on a slab in our DFT code, with a search for lower electronic states, 2 runs (88 to 95 atoms): 29 to 155 s each on 16 vCPUs (AMD EPYC, Intel Xeon).", "RPBE single point on a slab in our DFT code, with a search for lower electronic states, 2 runs (88 to 95 atoms): 28 to 150 s each on 16 vCPUs (AMD EPYC, Intel Xeon).", "searches for saddles and their ends with a learned potential, and not DFT (95 atoms): 26 s on one shared H100.", "rev-vdW-DF2 force constants of an adsorbate by finite differences in our DFT code, 2 runs (95 atoms): 372 to 1,335 s each on 16 vCPUs (AMD EPYC, Intel Xeon)."]}